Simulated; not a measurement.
{"formula": "Ga2Te3", "space_group": "I4_1md", "property": "Seebeck coefficient against doping and temperature", "of": {"carriers": "electrons"}, "method": {"name": "Boltzmann equation at a constant relaxation time, on HSE06's bands with spin–orbit coupling, as our own script fitted them to its levels and r²SCAN's", "program": "The DFT code and BoltzTraP2 26.3.1", "known_error": "In our only tests with gaps over 1 eV in r²SCAN, on three oxides and TiCoSb, whose gaps reach 2.2 eV, it fell short of all 14 measured coefficients, typically by a third."}, "notes": ["BoltzTraP2 interpolated the bands from 149 k-points that symmetry leaves distinct, and misses further points near the edges by about 1 meV.", "Each mass is that of one parabolic band with as many electrons and the same conductivity or Seebeck coefficient.", "The values without an axis are for grains of all orientations side by side.", "While one sign of carrier conducts, the coefficient depends on how the relaxation time changes with energy, and not on its length. The second set of values has scattering in proportion to the density of states, which in doped crystals missed measurements by more, nearly always falling short, and sometimes had the wrong sign.", "Doping only moves the Fermi level in the static crystal's bands, which is crude at 10²¹ per cm³. Phonon drag and polarons are left out, and whether the crystal can be so doped or so heated isn't calculated.", "The remaining notes are on the crystal's structure and ground state.", "The gap in r²SCAN+rVV10 is typically 20 to 30% too narrow, by our tests.", "With spin–orbit coupling a gap in r²SCAN+rVV10 is usually too narrow, so it needn't be nearer the real one than the gap without."], "caution": "Some of these results are doubtful; see the notes after them.", "structure": {"cell": {"a": 7.691, "c": 11.708}, "sites": [["Ga", "8b", 0, 0.2319, 0], ["Te", "4a", 0, 0, 0.6173], ["Te", "8b", 0, 0.2449, 0.2236]], "relaxed_in": "r²SCAN+rVV10", "starting_structure": "a calculated one from the Alexandria database"}, "values": {"net_doping_per_cm3": [1e+18, 1e+19, 1e+20, 1e+21], "seebeck_coefficient_microvolt_per_K": {"300 K": [-492, -297, -130, -37], "600 K": [-600, -403, -216, -70], "900 K": [-658, -460, -267, -95]}, "seebeck_coefficient_with_scattering_by_density_of_states_microvolt_per_K": {"300 K": [-430, -236, -69, -5], "600 K": [-521, -324, -138, -20], "900 K": [-580, -383, -191, -44]}, "seebeck_coefficient_by_axis_microvolt_per_K": {"a": {"300 K": [-492, -297, -129, -41], "600 K": [-600, -403, -217, -76], "900 K": [-661, -463, -270, -101]}, "c": {"300 K": [-492, -297, -132, -30], "600 K": [-599, -402, -215, -56], "900 K": [-652, -454, -260, -80]}}, "conductivity_over_relaxation_time_1e18_per_ohm_m_s": {"300 K": [0.07, 0.7, 6.5, 41], "600 K": [0.058, 0.58, 5.5, 36], "900 K": [0.047, 0.46, 4.4, 32]}, "conductivity_over_relaxation_time_by_axis_1e18_per_ohm_m_s": {"a": {"300 K": [0.072, 0.72, 6.7, 41], "600 K": [0.06, 0.59, 5.6, 38], "900 K": [0.048, 0.48, 4.6, 34]}, "c": {"300 K": [0.067, 0.66, 6.1, 39], "600 K": [0.055, 0.55, 5.2, 33], "900 K": [0.044, 0.43, 4.1, 28]}}, "undoped_seebeck_coefficient_microvolt_per_K": {"900 K": -83}, "undoped_seebeck_coefficient_with_scattering_by_density_of_states_microvolt_per_K": {"900 K": 391}, "undoped_seebeck_coefficient_by_axis_microvolt_per_K": {"a": {"900 K": 11}, "c": {"900 K": -379}}, "undoped_conductivity_over_relaxation_time_1e18_per_ohm_m_s": {"900 K": 0.0011}, "undoped_conductivity_over_relaxation_time_by_axis_1e18_per_ohm_m_s": {"a": {"900 K": 0.0013}, "c": {"900 K": 0.00079}}, "undoped_carriers_of_each_sign_per_cm3": {"900 K": 1.2e+16}, "fermi_level_above_the_conduction_band_bottom_eV": {"300 K": [-0.08, -0.02, 0.07, 0.24], "600 K": [-0.23, -0.11, 0.02, 0.23], "900 K": [-0.41, -0.23, -0.04, 0.2]}, "conductivity_mass_in_electron_masses": {"300 K": [0.4, 0.4, 0.43, 0.69], "600 K": [0.48, 0.49, 0.52, 0.78], "900 K": [0.6, 0.61, 0.63, 0.89]}, "seebeck_mass_in_electron_masses": {"300 K": [0.99, 0.99, 1.1, 1.3], "600 K": [1.1, 1.1, 1.2, 1.2], "900 K": [1.2, 1.2, 1.2, 1.1]}, "highest_power_factor_over_relaxation_time_1e10_W_per_m_K2_s": {"300 K": 11, "600 K": 29, "900 K": 40}, "doping_at_that_power_factor_per_cm3": {"300 K": 2e+20, "600 K": 3e+20, "900 K": 3e+20}, "seebeck_coefficient_at_that_power_factor_microvolt_per_K": {"300 K": -90, "600 K": -150, "900 K": -172}, "with_a_coefficient_of_at_least_100_microvolt_per_K": {"highest_power_factor_over_relaxation_time_1e10_W_per_m_K2_s": {"300 K": 11}, "doping_at_that_power_factor_per_cm3": {"300 K": 2e+20}, "seebeck_coefficient_at_that_power_factor_microvolt_per_K": {"300 K": -100}}, "gap_of_these_bands_eV": 1.41}, "ground_state": {"method": "r²SCAN+rVV10", "program": "dft", "energy_above_hull_meV_per_atom": 32, "magnetic_order": "none"}, "notes_on_the_results": {"notes": ["The bands are r²SCAN's, corrected by a fit to HSE06's own levels at 35 k-points. Near the edges the fit misses a point that is left out of it by about 2 meV, on average.", "The bands have a gap of 1.41 eV, against a gap of 1.04 eV in r²SCAN with spin–orbit coupling.", "Within 0.3 eV of their bottom, the conduction bands have minima at the zone-boundary point k = (0.5, 0, 0.5) (4 valleys), at a point near k = (0.1, 0.1, 0) (one valley, in one spin–orbit branch, 0.12 eV higher), at Γ (one valley, in one spin–orbit branch, 0.16 eV higher) and at Γ (one valley, 0.20 eV higher). Here k is in the reciprocal axes of the conventional cell. Valleys with a barrier of under 15 meV between them count as one. Where the coupling parts the spins, a valley that is named for a point may lie beside it.", "The undoped values hang on the gap, and the coefficient above all on the assumption that electrons and holes have the same relaxation time. At 900 K the two sets disagree even in its sign, so the bands alone don't settle it. At 900 K they hold only for a perfect crystal, since a real one's defects can outnumber so few carriers. At 300 and 600 K the gap is too wide for the sums to give them.", "The highest power factor is sought among the dopings of 10¹⁷ to 10²¹ per cm³ that give the coefficient the carriers' own sign, and leave the Fermi level within 0.5 eV of the gap. At 300 K its coefficient is under 100 μV/K in size, so the carriers' own conduction of heat would leave a poor thermoelectric.", "The remaining notes are on the crystal's structure and ground state.", "The crystal lies 32 meV per atom above another structure of this formula, one from the Materials Project in space group Cc."]}, "run_times": {"this_property": ["r²SCAN single point, 2 runs (10 atoms): 10 s (3×3×3 k-mesh) and 19 s (5×5×5 k-mesh) on 4 vCPUs (AMD EPYC).", "r²SCAN single point with band energies, 4 runs (10 atoms, 3×3×3 k-mesh): from 14 s (bands at 8 k-points) to 21 s (bands at 29 k-points) on 4 vCPUs (AMD EPYC), summing to 66 s.", "r²SCAN+SOC single point with band energies, 3 runs (10 atoms, 3×3×3 k-mesh): from 18 s (bands at 18 k-points) to 49 s (bands at 87 k-points) on 16 vCPUs (AMD EPYC), summing to 1.8 min.", "r²SCAN+SOC single point with band energies (10 atoms, 3×3×3 k-mesh, bands at 5 k-points): 70 s on 4 vCPUs (Intel Xeon).", "Gaussian-process model of a hybrid's correction to the bands, 3 runs: 1 to 2 s each on 4 vCPUs (AMD EPYC), summing to 4 s.", "HSE06+SOC single point with band energies, 3 runs (10 atoms, 16 k-points, light settings): from 90 s (bands at 9 k-points) to 2.1 min (bands at 12 k-points) on 32 vCPUs (AMD EPYC), summing to 5.1 min.", "BoltzTraP2, band interpolation and Boltzmann transport (10 atoms, 14 bands, 149 irreducible k-points): 6 s on 4 vCPUs (AMD EPYC).", "BoltzTraP2, band interpolation and search for valleys (10 atoms, 14 bands, 149 irreducible k-points): 3 s on 4 vCPUs (AMD EPYC).", "Together these used 3.4 vCPU-hours."]}}